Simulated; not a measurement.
{"material": "amorphous Hf₅₉Nb₂₃Al₁₈ oxide", "nominal_atomic_percent": {"Al": 5.95, "Hf": 19.5, "Nb": 7.6, "O": 66.94}, "how_its_cells_were_made": "The learned potential PET-MAD-S 1.6 cooled 6 melts of about 103 atoms (starting temperature 4100 to 4500 K) at 91 to 98 K/ps, with its pressure corrected to DFT's, to 45% of their starting temperature, and then to 300 K in a few ps. VASP, in r²SCAN+rVV10 without spin, then relaxed each glass's atoms and volume at 0 K. Springs kept the hot anions from pairing. So fast a quench leaves more disorder than a real glass has, and the composition may really crystallise or unmix.", "cell": "Number 3 of 6. One cell's values scatter about the glass's.", "atoms_in_the_cell": {"Al": 6, "Hf": 20, "Nb": 8, "O": 69}, "structure": {"method": "A learned potential's quench, last relaxed in r²SCAN+rVV10 by our DFT code.", "cubic_cell_side_angstrom": 10.737, "positions_angstrom": {"Al": [[5.04, 9.73, 4.42], [8.16, 0.57, 10.01], [6.52, 4.29, 9.62], [5.84, 1.84, 0.6], [2.49, 0.29, 4.96], [8.1, 1.93, 7.19]], "Hf": [[8.65, 6.32, 7.9], [1.07, 2.5, 7.37], [9.03, 4.01, 5.33], [0.2, 8.18, 2.33], [5.76, 3.65, 4.75], [1.41, 2.74, 3.63], [7.66, 6.29, 1.08], [7.56, 9.59, 6.91], [3.35, 10.5, 1.99], [7.22, 9.3, 1.9], [9.41, 8.55, 10.19], [5.31, 9.42, 9.77], [6.53, 6.83, 4.83], [1.18, 6.4, 8.01], [2.18, 8.44, 10.42], [3.82, 4.87, 7.01], [9.61, 3.51, 9.42], [3.0, 2.13, 10.18], [2.79, 7.96, 5.37], [4.12, 5.77, 10.35]], "Nb": [[1.26, 5.36, 0.85], [3.48, 5.1, 3.17], [10.69, 0.52, 1.05], [7.61, 1.05, 4.4], [8.83, 3.19, 1.77], [0.36, 9.46, 7.26], [0.24, 6.35, 4.63], [4.7, 1.3, 7.35]], "O": [[5.32, 4.9, 3.06], [2.84, 4.07, 10.59], [0.43, 7.29, 0.41], [6.01, 5.52, 0.21], [8.33, 6.8, 9.9], [2.59, 6.05, 4.54], [8.1, 4.15, 10.71], [7.68, 4.62, 8.26], [8.12, 0.02, 3.0], [2.07, 6.25, 9.85], [0.17, 4.25, 4.46], [1.79, 9.73, 5.99], [3.3, 9.65, 4.02], [5.52, 2.88, 9.97], [7.12, 2.44, 1.67], [10.31, 5.25, 8.64], [6.67, 9.97, 5.07], [3.45, 3.5, 4.24], [5.34, 9.95, 2.6], [8.66, 2.66, 3.76], [8.95, 7.96, 1.45], [9.65, 5.76, 6.12], [5.13, 5.48, 5.61], [7.48, 7.46, 6.51], [4.19, 1.54, 1.1], [1.77, 4.53, 7.18], [2.08, 4.02, 2.23], [5.91, 9.14, 7.95], [2.35, 1.01, 3.29], [10.16, 7.78, 8.38], [0.38, 9.76, 10.47], [8.63, 4.98, 2.28], [3.25, 6.12, 1.5], [6.89, 7.45, 2.87], [6.62, 8.41, 0.25], [4.86, 8.02, 4.98], [5.89, 1.72, 4.09], [8.83, 10.24, 0.57], [8.29, 1.96, 8.9], [0.73, 2.63, 9.33], [2.04, 8.92, 1.7], [4.84, 3.06, 6.52], [4.14, 7.69, 9.88], [1.26, 8.01, 4.01], [4.14, 0.3, 5.84], [3.6, 9.86, 0.08], [0.88, 7.32, 6.23], [10.64, 10.21, 2.53], [10.57, 4.25, 0.52], [1.71, 8.55, 8.46], [6.51, 0.31, 10.7], [9.73, 2.99, 7.05], [1.76, 1.02, 0.64], [9.36, 1.83, 0.26], [8.46, 9.92, 8.84], [3.16, 6.76, 7.11], [10.64, 2.21, 2.33], [4.91, 5.01, 8.64], [0.39, 0.49, 7.7], [6.52, 0.93, 7.38], [1.55, 1.76, 5.51], [0.67, 6.06, 2.52], [8.58, 0.66, 6.02], [4.3, 0.54, 9.01], [9.54, 9.16, 6.34], [9.62, 7.26, 3.91], [3.02, 2.34, 8.07], [7.41, 5.03, 4.68], [7.38, 2.89, 5.9]]}}, "density": {"method": "The volume that VASP's r²SCAN+rVV10 gave after the learned potential's quench.", "known_error": "It was 4% from the measured density (root mean square) in 45 oxide glasses and dense films.", "g_per_cm3": 7.48}, "thermal_conductivity": {"method": "Calculated by the harmonic theory of Allen and Feldman, in r²SCAN+rVV10 without spin, by our plane-wave PAW DFT code. That relaxed the cell's atoms again at its volume, to 0.003 eV/Å, and found its force constants by perturbation theory, at 500 eV and Γ. They were interpolated to 4×4×4 wavevectors, with the long-ranged forces of the Born charges. A mode's diffusivity sums its couplings to the others by the heat flux, and we gave that sum's delta function a Gaussian's standard deviation of 1.2 meV, which is four spacings of the lower half of the modes. The modes have Bose–Einstein statistics, and the structure is frozen at every temperature. Anharmonicity, the long free paths of sound waves, any electrons' heat and a film's interfaces are left out.", "known_error": "It usually reads low, and it failed its check on films. For about 55 bulk oxide glasses at room temperature, it gave a median 0.8 of the measured value, and 0.65 to 1.1 for eight in ten. About a quarter of those were measured as diffusivities, which we multiplied by our own heat capacities. For 19 oxide and nitride films the median was 0.8 too, but that range was 0.5 to 1.6, and it predicted the changes between one laboratory's films no better than assuming none. In–Zn and In–Ga–Zn oxides read 0.45 to 0.75, and no oxide of Hf or Zr could be checked. Other temperatures are nearly unchecked, and the cold values can be much lower still, as Si₃N₄'s was at 100 K.", "at_300_k_w_per_m_k": 0.837, "along_x_y_and_z_at_300_k_w_per_m_k": [0.86, 0.834, 0.818], "by_temperature_w_per_m_k": {"100 K": 0.378, "150 K": 0.541, "200 K": 0.669, "250 K": 0.766, "300 K": 0.837, "400 K": 0.93, "500 K": 0.984, "600 K": 1.02}}, "dielectric_response": {"method": "Perturbation theory in r²SCAN+rVV10 by our DFT code, on a shifted 2×2×2 mesh, with the ions' part from the harmonic modes at Γ. One soft mode can dominate that part in a cell.", "known_error": "These weren't themselves checked against measurements. In 356 oxide cells both constants were a median 2% above those of a method in VASP, whose static constant erred by about 25% against measured oxides. That one was 1.6 to 1.8 times too high for five of nine films with much La or Zr, and only 0.4 to 0.6 of the four highest measured constants, those of Nb₂O₅, SrTa₂O₆, LaLuO₃ and a bismuth borate.", "electronic_dielectric_constant": 4.38, "static_dielectric_constant": 20.3, "mean_born_charges_e": {"Al": 3.1, "Hf": 5.15, "Nb": 5.48, "O": -2.4}}, "run_times": ["r²SCAN+rVV10 relaxation, perturbation theory with a field and Allen–Feldman sums in our DFT code (103 atoms): 769 s on 16 vCPUs (AMD EPYC)."]}